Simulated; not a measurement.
{"formula": "La2MgZnTe5", "space_group": "Cmc2_1", "property": "point defect", "of": {"defect": "Mg vacancy"}, "method": {"name": "HSE06 supercell at one k-point, with the atoms held where r²SCAN+rVV10 left them after a search in PBEsol, and corrected for its size", "program": "VASP 6.6.1, with our DFT code for the band gap and the permittivities, and pydefect 0.10.1 for the correction"}, "notes": ["Charges from +2 to −2 were calculated, in a supercell of 54 atoms whose images lie 11.5 Å apart. There, at one mean-value k-point, away from Γ, VASP relaxed 31 defect structures with PBEsol, and then, with r²SCAN+rVV10, the best at each charge that the defect held. A relaxation stops, often at its first step in the second functional, once it is predicted to gain under 4 meV more in the first or 8 meV in the second, and that gain is counted. One that runs out of steps may have up to 50 meV left. The size correction (after Kumagai and Oba) uses a static permittivity of 19 to 20 by axis.", "The remaining notes are on the crystal's structure and ground state.", "Without spin–orbit coupling, a narrow gap in r²SCAN+rVV10 of a compound of Sb, Te, Hg or Tl can be too wide as well as too narrow.", "With spin–orbit coupling a gap in r²SCAN+rVV10 is usually too narrow, so it needn't be nearer the real one than the gap without."], "caution": "Some of these results are doubtful; see the notes after them.", "values": {"host_band_gap_eV": 1.37, "stable_charges": [2, 0, -1, -2], "further_charges_may_be_stable": true, "transition_levels": [{"charges": "+2/0", "above_valence_band_eV": 0.12, "below_conduction_band_eV": 1.25}, {"charges": "0/-1", "above_valence_band_eV": null, "below_conduction_band_eV": null}, {"charges": "-1/-2", "above_valence_band_eV": null, "below_conduction_band_eV": null}]}, "structure": {"cell": {"a": 4.366, "b": 19.011, "c": 12.95}, "sites": [["La", "4a", 0, 0.1132, 0], ["La", "4a", 0, 0.1307, 0.3839], ["Mg", "4a", 0, 0.2025, 0.6738], ["Zn", "4a", 0, 0.4367, 0.2318], ["Te", "4a", 0, 0.0468, 0.6246], ["Te", "4a", 0, 0.2861, 0.0231], ["Te", "4a", 0, 0.3103, 0.3335], ["Te", "4a", 0, 0.3544, 0.688], ["Te", "4a", 0, 0.4977, 0.9078]], "relaxed_in": "r²SCAN+rVV10", "starting_structure": "a calculated one from the Alexandria database"}, "ground_state": {"method": "r²SCAN+rVV10", "program": "our DFT code", "energy_above_hull_meV_per_atom": 21, "magnetic_order": "none"}, "notes_on_the_results": {"notes": ["VASP then ran HSE06 on five of the defect's structures and on the perfect cell, with the atoms held. Those are the states that were stable in r²SCAN or might become so, and the hybrid hasn't tested any other charge. The valence-band top is the perfect cell's highest level, moved by r²SCAN's step from its k-point to the true top, and the gap of 1.4 eV is HSE06's by our DFT code. These values leave out spin–orbit coupling, which narrows the ground state's gap by 0.20 eV.", "A carrier is widely spread in the hybrid. In so small a cell its exchange with itself and the size correction then make its level too deep, so that isn't settled. In our tests such acceptors came out 0.15 to 0.35 eV deeper than measured.", "As the Fermi level rises through the gap, the defect's charge goes from +2 to 0, then −1, then −2. (+2/0) lies 0.12 eV above the valence-band top and 1.25 eV below the conduction-band bottom. It takes more than one electron at once, but there the charge +1 lies 0.06 eV higher, so near that a negative U isn't shown. (0/−1) isn't settled, and came out 0.19 eV above the valence-band top and 1.19 eV below the conduction-band bottom. (−1/−2) isn't settled, and came out 0.27 eV above the valence-band top and 1.11 eV below the conduction-band bottom.", "Counting from the valence-band top, the study from r²SCAN+rVV10's energies, in the same gap, has (+2/0) at 0.08 eV; (0/−2) at 0.21 eV.", "At a charge of −2, its 6 nearest Te (at first 2.89 to 3.03 Å away) move about 0.05 Å outwards, and its 2 nearest Zn (at first 3.51 Å away) move about 0.15 Å inwards. At a charge of −1, with one unpaired electron and 44% of the atoms' spin on five Te, its 6 nearest Te (at first 2.89 to 3.03 Å away) move about 0.05 Å outwards, and its 2 nearest Zn (at first 3.51 Å away) move about 0.15 Å inwards. At a charge of 0, its 6 nearest Te (at first 2.89 to 3.03 Å away) move by up to 0.2 Å outwards and 0.7 Å inwards, and its 2 nearest Zn (at first 3.51 Å away) move about 0.1 Å inwards, and two Te have formed a bond of 2.91 Å. At a charge of +2, one Te atom nearby moves 2.3 Å, into the empty site, and then has 4 Te at 2.90 to 3.23 Å.", "At a charge of −1 a carrier has a wide orbital, which in so small a cell gains up to 0.08 eV too much by exchange with itself, so it may be bound that much less.", "At a charge of 0 or above, the vacancy's holes can bond the anions around it in many ways. So further starting structures brought those anions together, or moved one towards the empty site. The most promising new structures, if any, were also relaxed in r²SCAN+rVV10, and count where it finds them clearly lower. A still lower one isn't ruled out. Much of the conduction-band bottom lies on La, whose 4f levels r²SCAN+rVV10 misplaces, so the defect's levels are less sure than usual. That near the valence-band top, and at so high a charge, (+2/0) may not lie in the gap at all, given the error of the correction for the cell's size.", "At a charge of +2 it has in effect become Te on Mg's site beside a vacancy of Te. No barrier to that change was calculated, so a plain vacancy may persist, with other levels. Only the nearest neighbours are listed, so longer bonds may be left out."], "on_the_method": {"known_error": "This sort of defect wasn't checked systematically, but donors' levels deeper than 0.1 eV were 0.3 eV from measured ones on average, and anion vacancies' 0.5 eV."}}, "run_times": {"this_property": ["Our DFT code, r²SCAN single point, 2 runs (18 atoms): 21 s (20 k-points) and 51 s (80 k-points) on 4 vCPUs (AMD EPYC).", "Our DFT code, r²SCAN single point with band energies (18 atoms, 20 k-points, bands at 48 k-points): 22 s on 16 vCPUs (AMD EPYC).", "Our DFT code, r²SCAN single point with band energies, 2 runs (18 atoms): 28 s (60 k-points, bands at 4 k-points) and 34 s (20 k-points, bands at 16 k-points) on 4 vCPUs (AMD EPYC).", "Our DFT code, HSE06 single point with band energies (18 atoms, 48 k-points, bands at 1 k-point): 13 min on 32 vCPUs (AMD EPYC).", "Our DFT code, r²SCAN DFPT Γ-point phonons, permittivity and Born charges with their ground state (18 atoms, 81 k-points, further k-points of its own for the field's response): 5.0 min on 16 vCPUs (AMD EPYC).", "pydefect, finite-size charge corrections, 27 runs: 2 to 4 s each on 4 vCPUs, summing to 62 s.", "Its runs, timed or not, include those on the perfect crystal, and the semilocal search for the defect's structures."]}}